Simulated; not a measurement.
{"formula": "Ti2CoGa3", "space_group": "P6_3/mmc", "property": "magnetic ground state among collinear orders", "method": {"name": "r²SCAN", "program": "dft", "known_error": "On metals of V to Ni other than oxides and halides in our tests, it told rightly whether a magnet has a net moment or is an antiferromagnet in 82 of 96, made strong magnets' net moments 14% too large on average, and gave moments to 13 of 22 that have no magnetic order. Its competing phases and elements may have used any of our builds. Put on one zero, their energies agreed within 0.13 meV per atom in nine of ten, but about one magnetic run in fifty ended in another state."}, "notes": ["The moments are spins alone, and a site's is that within a sphere whose radius is about 0.4 of its atom's shortest bond.", "The polarisation is averaged over about 0.1 eV.", "Moments that are too large can reverse the polarisation's sign, as they do in iron.", "r²SCAN puts the magnetic metals Cr, Fe and Co too low in energy beside many of their compounds, so one that has been made can seem unstable, most of all where that element is among its competing phases.", "In our tests r²SCAN made most magnetic metals' net moments too large, a few by over half. A weak moment can be several times too large, and even a large one may not be real."], "caution": "Some of these results are doubtful; see the notes after them.", "values": {"magnetic_order": "ferromagnetic", "kind_of_order_is_decided_in_this_method": true, "net_moment_μB_per_formula_unit": 2.73, "magnetisation_T": 0.37, "site_moments_μB": {"Ti": 0.78, "Co": 1.0, "Ga": -0.04}, "spin_polarisation_at_fermi_level_percent": 9, "list_of_orders": [{"order": "parallel spins", "energy_meV_per_magnetic_atom": 0}, {"order": "spins opposed in all of the Ti–Ti pairs at 2.94 Å, none of the Co–Ti pairs at 2.95 Å, none of the Ti–Ti pairs at 3.07 Å and all of the Co–Co pairs at 3.92 Å (0.5 μB on Ti and 1.3 μB on Co)", "energy_meV_per_magnetic_atom": 30}, {"order": "spins opposed in none of the Ti–Ti pairs at 2.94 Å, 1/3 of the Co–Ti pairs at 2.95 Å, 1/3 of the Ti–Ti pairs at 3.07 Å and none of the Co–Co pairs at 3.92 Å (0.6 μB on Ti)", "energy_meV_per_magnetic_atom": 52}, {"order": "Co opposed to Ti (spins opposed in none of the Ti–Ti pairs at 2.94 Å, all of the Co–Ti pairs at 2.95 Å, none of the Ti–Ti pairs at 3.07 Å and none of the Co–Co pairs at 3.92 Å) (0.3 μB on Ti and 0.5 μB on Co)", "energy_meV_per_magnetic_atom": 95}]}, "structure": {"cell": {"a": 5.041, "c": 7.834}, "sites": [["Ti", "4f", "1/3", "2/3", 0.0626], ["Co", "2a", 0, 0, 0], ["Ga", "6h", 0.8314, 0.6628, 0.25]], "relaxed_in": "r²SCAN", "starting_structure": "a calculated one from the Alexandria database"}, "ground_state": {"method": "r²SCAN", "program": "dft", "energy_above_hull_meV_per_atom": 52}, "notes_on_the_results": {"notes": ["By their coarse meshes of k-points, the list's energies can be several meV off.", "This is the lowest state found from 12 collinear starts. The list's distances and energies, per Ti or Co atom, are from rougher runs with fewer k-points, on the structure relaxed from parallel spins. With the two compared states relaxed and with the full k-points, the best other state lies 29 meV per Ti or Co atom higher. The list leaves out further states, from +54 up."]}}